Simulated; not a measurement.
{"formula": "K3ErSi3O8(OH)2", "space_group": "Pnma", "property": "electric field gradients and quadrupole couplings", "method": {"name": "r²SCAN", "program": "our DFT code", "known_error": "In our tests on 74 crystals, 83 quadrupole couplings of various elements lay typically 10% from the measured ones, and within 25% four times in five, though small ones can be far off."}, "notes": ["The gradients are for atoms at rest. Vzz is the tensor's principal value of largest size. A coupling is the size of eQVzz/h, for the isotope's tabulated quadrupole moment Q (Stone, IAEA, INDC(NDS)-0833, 2021). A site's number counts its element's sites in the structure's order.", "Our tests had no ²H. Where water or a CH₃, NH₃ or NH₄ group turns, a measured coupling is an average, and can be far smaller.", "Any hyperfine field from the 4f moments of Er is left out.", "The remaining notes are on the crystal's structure and ground state.", "Er is calculated as trivalent, with its 4f electrons held in the core, so their moment and levels are left out. Its PAW file is pslibrary's, regenerated with an added f projector that was set by agreement with VASP.", "The gap in r²SCAN is usually too narrow, but the 4f levels that are left out, above all Pr's and Tb's, can really lie inside a wide gap, and make the real one narrower still."], "caution": "Some of these results are doubtful; see the notes after them.", "values": {"sites": {"K1": {"Vzz_1e21_V_per_m2": 2.89, "asymmetry": 0.86, "Vzz_axis": "along b", "isotope": "39K", "quadrupole_coupling_size_MHz": 4.22, "highest_NQR_line_MHz": 2.35}, "K2": {"Vzz_1e21_V_per_m2": -1.86, "asymmetry": 0.8, "Vzz_axis": "towards a neighbouring O", "isotope": "39K", "quadrupole_coupling_size_MHz": 2.71, "highest_NQR_line_MHz": 1.49}, "Er": {"Vzz_1e21_V_per_m2": null}, "H": {"Vzz_1e21_V_per_m2": 2.63, "asymmetry": 0.07, "isotope": "2H", "quadrupole_coupling_size_MHz": 0.182, "highest_NQR_line_MHz": 0.139}, "Si1": {"Vzz_1e21_V_per_m2": -3.62, "asymmetry": 0.85}, "Si2": {"Vzz_1e21_V_per_m2": -2.71, "asymmetry": 0.84}, "O1": {"Vzz_1e21_V_per_m2": 3.98, "asymmetry": 0.06, "isotope": "17O", "quadrupole_coupling_size_MHz": 2.46, "highest_NQR_line_MHz": 0.739}, "O2": {"Vzz_1e21_V_per_m2": 4.19, "asymmetry": 0.13, "isotope": "17O", "quadrupole_coupling_size_MHz": 2.59, "highest_NQR_line_MHz": 0.775}, "O3": {"Vzz_1e21_V_per_m2": 4.21, "asymmetry": 0.49, "isotope": "17O", "quadrupole_coupling_size_MHz": 2.61, "highest_NQR_line_MHz": 0.75}, "O4": {"Vzz_1e21_V_per_m2": 4.17, "asymmetry": 0.21, "isotope": "17O", "quadrupole_coupling_size_MHz": 2.58, "highest_NQR_line_MHz": 0.768}, "O5": {"Vzz_1e21_V_per_m2": 9.41, "asymmetry": 0.67, "isotope": "17O", "quadrupole_coupling_size_MHz": 5.83, "highest_NQR_line_MHz": 1.63}, "O6": {"Vzz_1e21_V_per_m2": 7.22, "asymmetry": 0.48, "isotope": "17O", "quadrupole_coupling_size_MHz": 4.47, "highest_NQR_line_MHz": 1.29}}}, "structure": {"cell": {"a": 13.141, "b": 13.466, "c": 5.846}, "sites": [["K", "4c", 0.1273, 0.25, 0.0815], ["K", "8d", 0.1379, 0.0151, 0.4135], ["Er", "4c", 0.4596, 0.25, 0.9135], ["H", "8d", 0.0713, 0.0619, 0.8859], ["Si", "4c", 0.2474, 0.25, 0.5853], ["Si", "8d", 0.0986, 0.6035, 0.9126], ["O", "4c", 0.1261, 0.25, 0.5756], ["O", "4c", 0.2962, 0.25, 0.8351], ["O", "8d", 0.0313, 0.6307, 0.1354], ["O", "8d", 0.0429, 0.6305, 0.6765], ["O", "8d", 0.1305, 0.0166, 0.9133], ["O", "8d", 0.2128, 0.6532, 0.9336]], "relaxed_in": "r²SCAN", "starting_structure": "a calculated one from the Materials Project"}, "ground_state": {"method": "r²SCAN", "program": "our DFT code", "energy_above_hull_meV_per_atom": 0, "magnetic_order_without_4f_moments": "none"}, "notes_on_the_results": {"notes": ["In 10²¹ V/m², Vzz comes out as −12.1 (asymmetry 0.17) at Er. That isn't given as a value, since the 4f electrons are frozen as a round shell, which leaves out their own gradient.", "Where the asymmetry is near 1, Vzz's sign and axis say little."]}, "run_times": {"this_property": ["Our DFT code, r²SCAN single point with electric field gradients (76 atoms, 40 k-points): 84 s on 16 vCPUs (AMD EPYC)."]}}